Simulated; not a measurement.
{"material": "amorphous La₁O₁.₀₉N₀.₂₇ on Si", "family": "amorphous insulators on silicon, germanium and other cubic channels", "design": {"channel": "Si", "host": "La", "guest": null, "share": 0.3, "nitrogen": 0.2}, "what": "one periodic stack of partly crystallised La₁O₁.₀₉N₀.₂₇ and Si(001), with two interfaces", "formula": "La43N15O58Si88", "method": "A stack is periodic, with two abrupt interfaces on Si(001), and has no native oxide, interlayer, hydrogen or fixed charge. The insulator has just enough extra anions to take the electrons of the faces' cut bonds. The insulator was melted and quenched between the faces by the learned potential PET-MAD, with every mass set to 25 u, under restraints that keep the channel whole, its back bonds free of anions, the anions apart and the film unpolarised. Then r²SCAN relaxed it for up to about eight steps at one k-point, with the channel's inner planes held, and lined up the two sides by the potentials at their atoms. The insulator's edges are medians over 6 cells of the glass alone, which PET-MAD quenched and r²SCAN relaxed. They are from PBE0 with 1/ε∞ of exact exchange, in one snapshot of PET-MAD's zero-point and 300 K vibrations. The channel's edges are HSE06's at r²SCAN's lattice, with the valence edge raised as spin–orbit coupling raises r²SCAN's. The code is our DFT code, but for the channel's lattice and spin–orbit shift and the glass's ε∞, which are VASP's.", "check_against_measurements": {"summary": "This method failed its check, against internal photoemission from one group on 12 channels and photoemission from seven groups on silicon. Between channels, a change in the insulator's conduction edge over the channel's valence edge was 0.68 eV off (root mean square), where 0.5 was allowed and predicting no change gives 0.70. A change of insulator was 0.69 eV off for electrons, against 0.64, and 0.87 for holes, against 0.92. Without silica, both were about twice as far off as predicting no change. Against internal photoemission, the conduction edges of insulators other than silica lay 0.5 eV too low on silicon, on average, and 0.5 eV too high on germanium. Barriers for holes were 0.7 eV too high on average, and Al₂O₃'s and HfO₂'s on silicon 0.9 to 2.3 eV too high. Nine of the alloy channels weren't compared, SiGe among them. The channel's gap, which the barrier for electrons subtracts, is unchecked, as are the density, the permittivity and the bonds.", "properties": {}}, "caveats": ["The potential feels no long-range field, and it sets where the ions near the interface end up, and so the interface's dipole. Melting eight pairs again in r²SCAN moved their mean barriers by up to 0.7 eV, and the standard errors leave that out.", "A stack has a gap if r²SCAN gives it over 0.3 eV at its one k-point. The others are averaged in, and the mean is unsound if they are the majority.", "By our own rule, a cell is partly crystallised if its cations' strongest Bragg peak is over half a perfect crystal's. Glassy ones have 0.15 to 0.4 of it, and some lie between.", "The hybrid's gaps of these glasses can miss those of real films by about 2 eV either way. Silica's is 9.9 eV against a measured 8.9 (Afanas'ev and Stesmans, 2000)."], "against_photoemission": "This very pair wasn't compared. In the check's AlLaO₃ on Si, the insulator's conduction edge over the channel's valence edge is within 0.1 eV of one group's measured value, and the barrier for holes is 0.36 eV above what follows from that group's gap of the insulator. In the check's LaLuO₃ on Si, the insulator's conduction edge over the channel's valence edge is 0.12 eV below one group's measured value, and the barrier for holes is 0.21 eV above what follows from that group's gap of the insulator. In the check's LaScO₃ on Si, the insulator's conduction edge over the channel's valence edge is 0.18 eV below one group's measured value, and the barrier for holes is within 0.1 eV of what follows from that group's gap of the insulator. Nitrogen moves the valence edge, and this design may miss by another amount.", "this_stack": {"electron_barrier_ev": 1.299, "hole_barrier_ev": 0.792, "r2scan_gap_at_one_k_point_ev": 0.887}, "mean_of_all_stacks": {"electron_barrier_ev": 1.034, "hole_barrier_ev": 1.057, "percent_with_a_gap": 60.0}, "partly_crystallised": true, "strongest_bragg_peak_of_the_cations": 0.514, "mean_atom_of_the_channel_faces": {"bonds_to_insulator_anions": 1.938, "bonds_to_insulator_cations": 0.0, "bonds_along_the_face": 0.0, "share_with_under_four_bonds": 0.062}, "largest_force_left_ev_angstrom": 0.116, "quench_ps": 13.8, "structure_from_learned_potential": {"lattice_angstrom": [[10.88, 0.0, 0.0], [0.0, 10.88, 0.0], [0.0, 0.0, 33.449]], "sites_fractional": [["Si", 0.0275, 0.0235, 0.407], ["Si", 0.2392, 0.2236, 0.407], ["Si", 0.9781, 0.4856, 0.4054], ["Si", 0.2913, 0.7642, 0.4125], ["Si", 0.4841, 0.9884, 0.4062], ["Si", 0.7908, 0.2618, 0.4082], ["Si", 0.5214, 0.5343, 0.4109], ["Si", 0.7286, 0.7332, 0.4059], ["Si", 0.1313, 0.377, 0.3689], ["Si", 0.375, 0.1217, 0.3643], ["Si", 0.1347, 0.8698, 0.3708], ["Si", 0.3842, 0.6291, 0.3661], ["Si", 0.6287, 0.3741, 0.3721], ["Si", 0.8892, 0.1274, 0.3645], ["Si", 0.6289, 0.8817, 0.3667], ["Si", 0.8693, 0.6239, 0.3648], ["Si", 0.0075, 0.2563, 0.3248], ["Si", 0.2477, 0.9958, 0.3255], ["Si", 0.003, 0.7516, 0.3273], ["Si", 0.2537, 0.5033, 0.3268], ["Si", 0.5038, 0.2532, 0.3272], ["Si", 0.7545, 0.0042, 0.3258], ["Si", 0.505, 0.7546, 0.3251], ["Si", 0.7464, 0.4956, 0.3258], ["Si", 0.125, 0.125, 0.2846], ["Si", 0.375, 0.375, 0.2846], ["Si", 0.125, 0.625, 0.2846], ["Si", 0.375, 0.875, 0.2846], ["Si", 0.625, 0.125, 0.2846], ["Si", 0.875, 0.375, 0.2846], ["Si", 0.625, 0.625, 0.2846], ["Si", 0.875, 0.875, 0.2846], ["Si", 0.0, 0.0, 0.2439], ["Si", 0.25, 0.25, 0.2439], ["Si", 0.0, 0.5, 0.2439], ["Si", 0.25, 0.75, 0.2439], ["Si", 0.5, 0.0, 0.2439], ["Si", 0.75, 0.25, 0.2439], ["Si", 0.5, 0.5, 0.2439], ["Si", 0.75, 0.75, 0.2439], ["Si", 0.125, 0.375, 0.2033], ["Si", 0.375, 0.125, 0.2033], ["Si", 0.125, 0.875, 0.2033], ["Si", 0.375, 0.625, 0.2033], ["Si", 0.625, 0.375, 0.2033], ["Si", 0.875, 0.125, 0.2033], ["Si", 0.625, 0.875, 0.2033], ["Si", 0.875, 0.625, 0.2033], ["Si", 0.0, 0.25, 0.1626], ["Si", 0.25, 0.0, 0.1626], ["Si", 0.0, 0.75, 0.1626], ["Si", 0.25, 0.5, 0.1626], ["Si", 0.5, 0.25, 0.1626], ["Si", 0.75, 0.0, 0.1626], ["Si", 0.5, 0.75, 0.1626], ["Si", 0.75, 0.5, 0.1626], ["Si", 0.125, 0.125, 0.122], ["Si", 0.375, 0.375, 0.122], ["Si", 0.125, 0.625, 0.122], ["Si", 0.375, 0.875, 0.122], ["Si", 0.625, 0.125, 0.122], ["Si", 0.875, 0.375, 0.122], ["Si", 0.625, 0.625, 0.122], ["Si", 0.875, 0.875, 0.122], ["Si", 0.0011, 0.9977, 0.0803], ["Si", 0.25, 0.249, 0.0829], ["Si", 0.9961, 0.5062, 0.0804], ["Si", 0.2472, 0.753, 0.0791], ["Si", 0.5012, 0.999, 0.0798], ["Si", 0.7501, 0.2492, 0.0804], ["Si", 0.5009, 0.5001, 0.0814], ["Si", 0.7507, 0.7531, 0.0804], ["Si", 0.126, 0.3768, 0.0441], ["Si", 0.3701, 0.1243, 0.0411], ["Si", 0.12, 0.8759, 0.0357], ["Si", 0.3829, 0.6302, 0.0403], ["Si", 0.6245, 0.3748, 0.0396], ["Si", 0.8784, 0.126, 0.0403], ["Si", 0.6336, 0.882, 0.0378], ["Si", 0.8776, 0.6361, 0.0374], ["Si", 0.0199, 0.2414, 0.0022], ["Si", 0.224, 0.0314, 0.9972], ["Si", 0.9709, 0.7781, 0.9888], ["Si", 0.2708, 0.4783, 0.0051], ["Si", 0.4741, 0.2675, 0.0008], ["Si", 0.7747, 0.9937, 0.9947], ["Si", 0.5335, 0.733, 0.9987], ["Si", 0.7289, 0.5257, 0.0014], ["O", 0.5505, 0.6123, 0.83], ["La", 0.092, 0.473, 0.6736], ["La", 0.2706, 0.0976, 0.5027], ["La", 0.2744, 0.825, 0.7448], ["La", 0.4934, 0.7466, 0.4949], ["O", 0.7901, 0.5408, 0.9081], ["O", 0.9865, 0.4824, 0.8515], ["O", 0.8809, 0.378, 0.4226], ["O", 0.8998, 0.9591, 0.8764], ["O", 0.8003, 0.5562, 0.7578], ["O", 0.9827, 0.6393, 0.6518], ["O", 0.797, 0.5665, 0.5951], ["O", 0.9209, 0.6844, 0.5196], ["O", 0.9434, 0.3031, 0.9643], ["O", 0.8476, 0.2354, 0.887], ["La", 0.0564, 0.9928, 0.566], ["O", 0.3957, 0.1074, 0.8797], ["N", 0.256, 0.6967, 0.4562], ["La", 0.2498, 0.3624, 0.5826], ["O", 0.3246, 0.3623, 0.8192], ["La", 0.3184, 0.633, 0.8293], ["O", 0.3845, 0.8373, 0.6755], ["O", 0.5372, 0.0601, 0.4452], ["La", 0.5909, 0.9094, 0.685], ["La", 0.546, 0.2784, 0.4667], ["O", 0.1108, 0.1946, 0.5312], ["O", 0.0608, 0.3564, 0.6146], ["N", 0.7302, 0.8068, 0.6452], ["N", 0.501, 0.0842, 0.6438], ["La", 0.5348, 0.9909, 0.9185], ["La", 0.9101, 0.2167, 0.6388], ["O", 0.1645, 0.9147, 0.5105], ["O", 0.5942, 0.7943, 0.7471], ["La", 0.2277, 0.485, 0.4674], ["O", 0.177, 0.4868, 0.5317], ["N", 0.027, 0.7151, 0.9458], ["La", 0.5081, 0.3053, 0.6642], ["N", 0.0642, 0.0404, 0.6359], ["La", 0.8437, 0.7737, 0.9013], ["O", 0.4578, 0.2194, 0.5242], ["La", 0.2492, 0.7463, 0.9528], ["O", 0.3182, 0.0438, 0.5754], ["La", 0.0228, 0.6034, 0.5804], ["N", 0.3188, 0.3896, 0.6802], ["O", 0.3405, 0.6651, 0.8976], ["La", 0.6118, 0.8366, 0.8202], ["La", 0.9615, 0.8539, 0.66], ["O", 0.7823, 0.2555, 0.5785], ["La", 0.8618, 0.343, 0.746], ["O", 0.8824, 0.402, 0.6775], ["La", 0.7829, 0.5716, 0.4804], ["La", 0.513, 0.2557, 0.8374], ["O", 0.8635, 0.0381, 0.5275], ["La", 0.9547, 0.7435, 0.7815], ["O", 0.7225, 0.0734, 0.9557], ["O", 0.354, 0.5918, 0.7574], ["O", 0.5099, 0.211, 0.9571], ["O", 0.2032, 0.538, 0.9671], ["La", 0.5833, 0.5888, 0.7561], ["O", 0.8689, 0.1571, 0.7046], ["O", 0.6254, 0.8111, 0.8929], ["O", 0.2884, 0.9811, 0.9555], ["La", 0.8195, 0.0985, 0.8293], ["La", 0.7179, 0.3073, 0.9351], ["O", 0.7613, 0.1902, 0.4504], ["La", 0.2799, 0.2183, 0.9251], ["O", 0.9624, 0.976, 0.4472], ["N", 0.0681, 0.8365, 0.7242], ["O", 0.9735, 0.8116, 0.5891], ["O", 0.8052, 0.7129, 0.8344], ["La", 0.9684, 0.0886, 0.9232], ["N", 0.8743, 0.8929, 0.9734], ["La", 0.0126, 0.4912, 0.9258], ["O", 0.6171, 0.0486, 0.8478], ["La", 0.7514, 0.7778, 0.5687], ["O", 0.1658, 0.3703, 0.901], ["O", 0.3997, 0.8334, 0.8191], ["N", 0.4672, 0.4173, 0.6067], ["O", 0.393, 0.8778, 0.4244], ["La", 0.2434, 0.9776, 0.8347], ["La", 0.8892, 0.2407, 0.5198], ["La", 0.1042, 0.3135, 0.8372], ["O", 0.1562, 0.7672, 0.8092], ["O", 0.8072, 0.7809, 0.4453], ["La", 0.535, 0.0762, 0.5721], ["O", 0.578, 0.5129, 0.6889], ["La", 0.2945, 0.0136, 0.6445], ["O", 0.8832, 0.9433, 0.7837], ["La", 0.6455, 0.4404, 0.5663], ["O", 0.1358, 0.1219, 0.4228], ["N", 0.1251, 0.1434, 0.9802], ["La", 0.0257, 0.0516, 0.7427], ["La", 0.7735, 0.5882, 0.6636], ["O", 0.0833, 0.4072, 0.7434], ["O", 0.4536, 0.4767, 0.4509], ["O", 0.4701, 0.7967, 0.9594], ["La", 0.3956, 0.582, 0.6494], ["O", 0.3033, 0.265, 0.4492], ["N", 0.2365, 0.0345, 0.7698], ["La", 0.0498, 0.7837, 0.4723], ["O", 0.9643, 0.2122, 0.7929], ["O", 0.0209, 0.5514, 0.4469], ["La", 0.7752, 0.4931, 0.8399], ["O", 0.1296, 0.1265, 0.8777], ["La", 0.7431, 0.9765, 0.4736], ["La", 0.5484, 0.6134, 0.9081], ["O", 0.367, 0.3712, 0.9874], ["N", 0.6318, 0.6322, 0.527], ["O", 0.6859, 0.3156, 0.7987], ["N", 0.6219, 0.6171, 0.9801], ["O", 0.5871, 0.3839, 0.8863], ["N", 0.6003, 0.907, 0.5269], ["La", 0.2851, 0.3857, 0.75], ["O", 0.716, 0.3747, 0.5018], ["O", 0.2167, 0.559, 0.6159], ["N", 0.6194, 0.6437, 0.4293]]}, "structure_after_r2scan": {"lattice_angstrom": [[10.88, 0.0, 0.0], [0.0, 10.88, 0.0], [0.0, 0.0, 33.449]], "sites_fractional": [["Si", 0.0207, 0.0217, 0.4054], ["Si", 0.2317, 0.2228, 0.4057], ["Si", 0.9726, 0.481, 0.4054], ["Si", 0.2828, 0.7622, 0.4107], ["Si", 0.476, 0.9853, 0.4055], ["Si", 0.7822, 0.2592, 0.4066], ["Si", 0.5164, 0.5306, 0.4091], ["Si", 0.7241, 0.7301, 0.4056], ["Si", 0.1265, 0.3766, 0.3681], ["Si", 0.37, 0.1213, 0.3637], ["Si", 0.1298, 0.8689, 0.3696], ["Si", 0.3802, 0.6288, 0.3652], ["Si", 0.6245, 0.3726, 0.3707], ["Si", 0.8844, 0.1271, 0.3634], ["Si", 0.6258, 0.8806, 0.3667], ["Si", 0.8671, 0.6229, 0.3649], ["Si", 0.0051, 0.2548, 0.3242], ["Si", 0.2451, 0.9942, 0.3248], ["Si", 0.0007, 0.7496, 0.3268], ["Si", 0.2517, 0.5021, 0.3262], ["Si", 0.5011, 0.251, 0.3266], ["Si", 0.7519, 0.0021, 0.3254], ["Si", 0.5035, 0.7532, 0.3248], ["Si", 0.7453, 0.4946, 0.3254], ["Si", 0.125, 0.125, 0.2846], ["Si", 0.375, 0.375, 0.2846], ["Si", 0.125, 0.625, 0.2846], ["Si", 0.375, 0.875, 0.2846], ["Si", 0.625, 0.125, 0.2846], ["Si", 0.875, 0.375, 0.2846], ["Si", 0.625, 0.625, 0.2846], ["Si", 0.875, 0.875, 0.2846], ["Si", 0.0, 0.0, 0.2439], ["Si", 0.25, 0.25, 0.2439], ["Si", 0.0, 0.5, 0.2439], ["Si", 0.25, 0.75, 0.2439], ["Si", 0.5, 0.0, 0.2439], ["Si", 0.75, 0.25, 0.2439], ["Si", 0.5, 0.5, 0.2439], ["Si", 0.75, 0.75, 0.2439], ["Si", 0.125, 0.375, 0.2033], ["Si", 0.375, 0.125, 0.2033], ["Si", 0.125, 0.875, 0.2033], ["Si", 0.375, 0.625, 0.2033], ["Si", 0.625, 0.375, 0.2033], ["Si", 0.875, 0.125, 0.2033], ["Si", 0.625, 0.875, 0.2033], ["Si", 0.875, 0.625, 0.2033], ["Si", 0.0, 0.25, 0.1626], ["Si", 0.25, 0.0, 0.1626], ["Si", 0.0, 0.75, 0.1626], ["Si", 0.25, 0.5, 0.1626], ["Si", 0.5, 0.25, 0.1626], ["Si", 0.75, 0.0, 0.1626], ["Si", 0.5, 0.75, 0.1626], ["Si", 0.75, 0.5, 0.1626], ["Si", 0.125, 0.125, 0.122], ["Si", 0.375, 0.375, 0.122], ["Si", 0.125, 0.625, 0.122], ["Si", 0.375, 0.875, 0.122], ["Si", 0.625, 0.125, 0.122], ["Si", 0.875, 0.375, 0.122], ["Si", 0.625, 0.625, 0.122], ["Si", 0.875, 0.875, 0.122], ["Si", 0.9997, 0.9979, 0.0807], ["Si", 0.2491, 0.2495, 0.083], ["Si", 0.9972, 0.505, 0.0811], ["Si", 0.2471, 0.7525, 0.0797], ["Si", 0.4994, 0.9998, 0.0802], ["Si", 0.7512, 0.2475, 0.0811], ["Si", 0.5008, 0.5006, 0.0813], ["Si", 0.7484, 0.7542, 0.0803], ["Si", 0.1241, 0.376, 0.0441], ["Si", 0.366, 0.1219, 0.0413], ["Si", 0.1178, 0.873, 0.0366], ["Si", 0.379, 0.6282, 0.0409], ["Si", 0.6225, 0.3664, 0.0396], ["Si", 0.8752, 0.124, 0.0407], ["Si", 0.6279, 0.8815, 0.0379], ["Si", 0.884, 0.6383, 0.0381], ["Si", 0.0151, 0.2414, 0.003], ["Si", 0.2172, 0.0292, 0.9982], ["Si", 0.9709, 0.7798, 0.9888], ["Si", 0.2682, 0.4782, 0.005], ["Si", 0.4678, 0.2638, 0.0006], ["Si", 0.7697, 0.9911, 0.9958], ["Si", 0.525, 0.7323, 0.9993], ["Si", 0.7146, 0.5404, 0.0112], ["O", 0.5409, 0.6019, 0.8321], ["La", 0.0841, 0.4746, 0.6747], ["La", 0.2572, 0.0943, 0.5011], ["La", 0.2633, 0.8144, 0.7459], ["La", 0.4779, 0.7424, 0.4972], ["O", 0.7868, 0.5209, 0.9141], ["O", 0.9814, 0.4706, 0.8532], ["O", 0.8739, 0.3735, 0.4213], ["O", 0.8857, 0.9519, 0.8792], ["O", 0.7928, 0.5419, 0.7657], ["O", 0.9695, 0.6367, 0.6518], ["O", 0.7912, 0.5582, 0.5927], ["O", 0.9133, 0.6764, 0.5187], ["O", 0.9359, 0.308, 0.9667], ["O", 0.8381, 0.2281, 0.8883], ["La", 0.048, 0.9868, 0.5657], ["O", 0.3881, 0.0987, 0.8805], ["N", 0.2442, 0.6933, 0.4536], ["La", 0.2488, 0.3646, 0.5851], ["O", 0.3167, 0.3587, 0.8196], ["La", 0.3084, 0.6169, 0.8277], ["O", 0.3757, 0.8191, 0.6761], ["O", 0.5258, 0.0549, 0.4452], ["La", 0.5781, 0.897, 0.6846], ["La", 0.5343, 0.2729, 0.4663], ["O", 0.0956, 0.1888, 0.5295], ["O", 0.0556, 0.3604, 0.6154], ["N", 0.7151, 0.7964, 0.6433], ["N", 0.4837, 0.0745, 0.6437], ["La", 0.5334, 0.9862, 0.9181], ["La", 0.9076, 0.2157, 0.6395], ["O", 0.1534, 0.9124, 0.5087], ["O", 0.5922, 0.7801, 0.7472], ["La", 0.2233, 0.4836, 0.4688], ["O", 0.1776, 0.4891, 0.5334], ["N", 0.0233, 0.7156, 0.9457], ["La", 0.4974, 0.2952, 0.6639], ["N", 0.054, 0.0342, 0.6358], ["La", 0.834, 0.7655, 0.9035], ["O", 0.4434, 0.2151, 0.5237], ["La", 0.2435, 0.7484, 0.9496], ["O", 0.302, 0.0317, 0.5748], ["La", 0.0167, 0.5978, 0.5806], ["N", 0.3088, 0.3786, 0.6808], ["O", 0.3337, 0.6603, 0.8957], ["La", 0.6041, 0.8258, 0.8205], ["La", 0.9474, 0.8492, 0.6602], ["O", 0.7777, 0.2524, 0.5795], ["La", 0.8571, 0.3354, 0.7467], ["O", 0.8767, 0.4001, 0.679], ["La", 0.7719, 0.5649, 0.4803], ["La", 0.5033, 0.2488, 0.8384], ["O", 0.852, 0.0288, 0.5271], ["La", 0.9436, 0.7331, 0.7831], ["O", 0.7173, 0.0695, 0.9569], ["O", 0.3456, 0.5766, 0.756], ["O", 0.5048, 0.2074, 0.9573], ["O", 0.204, 0.5394, 0.9669], ["La", 0.5761, 0.5761, 0.7569], ["O", 0.8638, 0.1523, 0.7047], ["O", 0.616, 0.8019, 0.8934], ["O", 0.2808, 0.9781, 0.9566], ["La", 0.8085, 0.0927, 0.8302], ["La", 0.7139, 0.3074, 0.9353], ["O", 0.7477, 0.1851, 0.4476], ["La", 0.2736, 0.2079, 0.9262], ["O", 0.9535, 0.9721, 0.4449], ["N", 0.0568, 0.8265, 0.7247], ["O", 0.966, 0.806, 0.5893], ["O", 0.7982, 0.7008, 0.8381], ["La", 0.9582, 0.0811, 0.9247], ["N", 0.8701, 0.891, 0.9752], ["La", 0.0135, 0.487, 0.9256], ["O", 0.6073, 0.0382, 0.8488], ["La", 0.7439, 0.7728, 0.5676], ["O", 0.1629, 0.3614, 0.9021], ["O", 0.3908, 0.8208, 0.8157], ["N", 0.4634, 0.414, 0.6082], ["O", 0.3837, 0.8753, 0.4225], ["La", 0.2356, 0.9628, 0.8365], ["La", 0.8792, 0.2336, 0.5205], ["La", 0.0991, 0.3005, 0.8385], ["O", 0.1451, 0.7523, 0.8096], ["O", 0.7991, 0.7767, 0.4458], ["La", 0.5171, 0.0672, 0.5717], ["O", 0.5742, 0.4982, 0.6912], ["La", 0.2792, 0.9986, 0.6442], ["O", 0.8692, 0.9339, 0.7854], ["La", 0.6354, 0.4328, 0.5653], ["O", 0.1294, 0.1195, 0.4212], ["N", 0.118, 0.1408, 0.9815], ["La", 0.0137, 0.0394, 0.7446], ["La", 0.7625, 0.5773, 0.6603], ["O", 0.0756, 0.3979, 0.7436], ["O", 0.4474, 0.4708, 0.4483], ["O", 0.4632, 0.791, 0.9593], ["La", 0.3892, 0.5802, 0.6543], ["O", 0.2939, 0.2642, 0.4481], ["N", 0.221, 0.023, 0.773], ["La", 0.039, 0.7789, 0.4713], ["O", 0.9564, 0.2037, 0.794], ["O", 0.0144, 0.5411, 0.4478], ["La", 0.7708, 0.4798, 0.8417], ["O", 0.121, 0.1159, 0.8792], ["La", 0.7326, 0.9715, 0.4732], ["La", 0.536, 0.6051, 0.9067], ["O", 0.3652, 0.3711, 0.9878], ["N", 0.6208, 0.6246, 0.5263], ["O", 0.6812, 0.2995, 0.8019], ["N", 0.6181, 0.6164, 0.9823], ["O", 0.5797, 0.378, 0.887], ["N", 0.5863, 0.9018, 0.5261], ["La", 0.2751, 0.3658, 0.7497], ["O", 0.7048, 0.3664, 0.5011], ["O", 0.2145, 0.5628, 0.6184], ["N", 0.6157, 0.6377, 0.4271]]}, "definitions": "The barrier for holes is the channel's valence edge less the insulator's, and that for electrons is the insulator's conduction edge less the channel's. By our own rule, the glass's valence edge passes over one filled level for every 20 anions, which in oxides usually puts it 0.2 to 0.7 eV under the highest, and with nitrogen can put it further. Its conduction edge passes over up to as many empty levels that are spread over fewer than ten atoms.", "run_times": ["r²SCAN and HSE06 on the channel's crystal in our DFT code (8 atoms): 26 s on 16 vCPUs (Intel Xeon).", "melt, quench and vibrations of the glass with PET-MAD, 6 runs (92 atoms): 1,346 to 2,414 s each on 4 vCPUs (AMD EPYC).", "r²SCAN relaxation of the glass in our DFT code, 6 runs (92 atoms): 142 to 926 s each on 16 vCPUs (AMD EPYC, Intel Xeon).", "levels of the glass in our DFT code, once with HSE06 and twice with dielectric-dependent PBE0, 6 runs (92 atoms): 283 to 610 s each on 16 vCPUs (AMD EPYC, Intel Xeon).", "melt and quench of the insulator on the channel with PET-MAD, 10 runs (204 atoms): 476 to 1,217 s each on 16 vCPUs (AMD EPYC, Intel Xeon).", "r²SCAN relaxation of the stack in our DFT code, 10 runs (204 atoms): 162 to 418 s each on 16 vCPUs (AMD EPYC, Intel Xeon)."]}